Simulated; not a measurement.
{"formula": "CaAlSiN3", "space_group": "P2_1", "property": "surface energy and band edges", "of": {"face": "(1 0 -1)", "termination": "N, with Si at 0.10 Å beneath it as cut"}, "method": {"name": "r²SCAN on a slab, with HSE06 for the band edges that are marked so", "program": "dft", "known_error": "In our tests on ten faces, ionisation energies were on average 0.4 eV off in HSE06 and 0.8 in r²SCAN, and up to 1.1 and 1.7 too low (MgO), and seven faces' affinities 0.3 and 0.4 eV off on average, and up to 0.9 and 1.2; the surface energy is untested."}, "notes": ["The band edges are the crystal's own, and leave out the face's states in the gap.", "The cut breaks 7.0 Ca–N (2.49 Å) and 7.0 Si–N (1.76 Å) bonds per nm², for the two new faces together.", "The slab is bare and stoichiometric. A learned potential (PET-OMat) chose its cut and starting positions, from which r²SCAN relaxed it, with its middle held. A reconstruction may have been missed.", "The remaining notes are on the crystal's structure and ground state.", "The gap in r²SCAN is typically 20 to 30% too narrow, by our tests."], "caution": "Some of these results are doubtful; see the notes after them.", "values": {"surface_energy_J_per_m2": 1.6, "ionisation_energy_eV": 4.19, "electron_affinity_eV": 0.36, "ionisation_energy_hse06_eV": 4.71, "electron_affinity_hse06_eV": -0.03, "gap_at_face_eV": 3.2, "empty_surface_states_below_conduction_bottom_eV": 0.63, "tensile_surface_stress_averaged_over_directions_N_per_m": 0.9, "outer_atoms_move_out_from_slab_middle_A": {"N": -0.05}}, "structure": {"cell": {"a": 5.648, "b": 5.043, "c": 5.662, "beta": 119.6}, "sites": [["Ca", "2a", 0.1905, 0, 0.0059], ["Al", "2a", 0.1683, 0.4686, 0.6528], ["Si", "2a", 0.4833, 0.9722, 0.6499], ["N", "2a", 0.1739, 0.1059, 0.5836], ["N", "2a", 0.2604, 0.5061, 0.0166], ["N", "2a", 0.4213, 0.6305, 0.5672]], "relaxed_in": "r²SCAN", "starting_structure": "a guess, made by putting other elements into another crystal's structure, and relaxing or resizing it with learned potentials", "slab": {"atoms": 60, "thickness_A": 24.4, "surface_cell": {"a": 5.04, "b": 5.69, "gamma": 90.0}}}, "ground_state": {"method": "r²SCAN", "program": "dft", "energy_above_hull_meV_per_atom": 0, "magnetic_order": "none"}, "notes_on_the_results": {"notes": ["The lowest of the face's empty states lies only 1.00 eV under the vacuum level, and so may reach well outside the face."]}, "run_times": {"this_property": ["The learned potential PET-OMat, first guess at the structure, which DFT may not use (12 atoms): 10 s on 4 vCPUs (AMD EPYC).", "The learned potential PET-OMat, screening and relaxations of candidate slabs, 3 runs (at most 128 atoms): from 89 s (1 face) to 8.8 min (12 faces) on 16 vCPUs (AMD EPYC), summing to 12 min.", "r²SCAN relaxation in a fixed cell, 6 runs (12 k-points, cell with vacuum): from 13 s (36 atoms, 5 steps) to 27 s (60 atoms, 6 steps) on 16 vCPUs (AMD EPYC), summing to 1.9 min.", "r²SCAN single point, 9 runs: from 8 s (12 atoms, 80 k-points) to 33 s (36 atoms, 16 k-points, cell with vacuum) on 4 vCPUs (AMD EPYC), summing to 2.9 min.", "r²SCAN single point, 6 runs: from 15 s (60 atoms, 16 k-points, cell with vacuum) to 2.4 min (60 atoms, 110 k-points, cell with vacuum) on 16 vCPUs, summing to 4.3 min.", "r²SCAN single point with band energies, 3 runs (60 atoms, 16 k-points, bands at 28 k-points, cell with vacuum): 44 to 53 s each on 16 vCPUs (AMD EPYC), summing to 2.5 min.", "r²SCAN single point with band energies, 2 runs (12 atoms, bands at 1 k-point): 7 s (36 k-points) and 7 s (56 k-points) on 4 vCPUs (AMD EPYC).", "HSE06 single point with band energies (12 atoms, 36 k-points, bands at 2 k-points): 12 s on 16 vCPUs (AMD EPYC).", "HSE06 single point, 3 runs (36 atoms, 9 k-points, cell with vacuum): 25 to 37 s each on 16 vCPUs, summing to 91 s.", "Together these used 6.2 vCPU-hours.", "These runs were for 4 cuts of its faces together."]}}